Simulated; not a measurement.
{"formula": "CdAlSbTe", "space_group": "R3m", "property": "point defect", "of": {"defect": "Mg on Al's site"}, "method": {"name": "r²SCAN+rVV10 supercell at one k-point, searched from several starting structures in PBEsol, corrected for its size, and set against HSE06's band edges", "program": "VASP 6.6.1, with our DFT code for the band edges and the permittivity, and pydefect 0.10.1 for the correction", "known_error": "Twenty-four acceptors' levels were 0.26 eV from measured ones on average, and mostly too deep; formation energies were 0.5 eV off for Schottky and Frenkel pairs, nearly all in halides, and a like calculation of neutral oxygen vacancies was 0.8 eV off."}, "notes": ["Charges from +1 to −1 were calculated, in a supercell of 48 atoms whose images lie 11.8 Å apart. There, at one mean-value k-point, away from Γ, VASP relaxed eight defect structures with PBEsol, and then, with r²SCAN+rVV10, the best at each charge that the defect held. A relaxation stops, often at its first step in the second functional, once it is predicted to gain under 4 meV more in the first or 8 meV in the second, and that gain is counted. One that runs out of steps may have up to 50 meV left. The size correction (after Kumagai and Oba) uses a static permittivity of 11.0 to 11.6 by axis.", "Only the nearest neighbours are listed, so longer bonds may be left out.", "The remaining notes are on the crystal's structure and ground state.", "The gap in r²SCAN+rVV10 is typically 20 to 30% too narrow, by our tests.", "With spin–orbit coupling a gap in r²SCAN+rVV10 is usually too narrow, so it needn't be nearer the real one than the gap without."], "values": {"host_band_gap_eV": 1.78, "stable_charges": [0, -1], "transition_levels": [{"charges": "0/-1", "above_valence_band_eV": 0.05, "below_conduction_band_eV": 1.73, "kind": "shallow acceptor"}], "formation_energy_with_fermi_level_at_valence_band_top_eV": {"0": 1.3, "-1": 1.35}, "formation_energy_with_fermi_level_in_mid_gap_eV": 0.47, "growth_for_these_energies": {"favours_the_defect": "most", "chemical_potentials_from_elements_at_0_K_eV": {"Mg": -1.02, "Al": -0.31}, "in_equilibrium_with": ["the phases into which the crystal would decompose, in its place", "solid AlSb from the Materials Project", "solid CdTe from the Materials Project", "solid CdSb from the Materials Project", "solid MgTe from the Materials Project"]}}, "structure": {"cell": {"a": 4.44, "c": 22.177}, "sites": [["Cd", "3a", 0, 0, 0], ["Al", "3a", 0, 0, 0.4946], ["Sb", "3a", 0, 0, 0.1249], ["Te", "3a", 0, 0, 0.614]], "relaxed_in": "r²SCAN+rVV10", "starting_structure": "a calculated one from the Materials Project"}, "ground_state": {"method": "r²SCAN+rVV10", "program": "our DFT code", "energy_above_hull_meV_per_atom": 15, "magnetic_order": "none"}, "notes_on_the_results": {"notes": ["Aligned by the mean electrostatic potential, HSE06's valence-band top lies 0.21 eV below r²SCAN+rVV10's, and its conduction-band bottom 0.08 eV above r²SCAN+rVV10's, whose gap is 1.49 eV with the supercell's settings. These values leave out spin–orbit coupling, which narrows the ground state's gap by 0.23 eV. Unless it is said below, a deep level stays put while those edges move, so its depth changes by that edge's shift.", "The level (0/−1) is shallow: no deeper state of its hole was found by a search that began in PBEsol, and a hydrogen-like model with a calculated band mass of 0.45 free-electron masses binds it by roughly 0.049 eV.", "At a charge of −1, it has 1 Te at 2.74 Å and 3 Sb at 2.77 Å, where Al had 1 Te at 2.65 Å and 3 Sb at 2.69 Å.", "These energies put the crystal 15 meV per atom above its competing phases of other formulas, which is within the functional's error, so it is taken as level with them, which narrows the chemical potentials' range or fixes them.", "With the Fermi level less than 0.42 eV below the conduction-band bottom its energy is below zero, so it would form until it had pushed the Fermi level back."]}, "run_times": {"this_property": ["Our DFT code, r²SCAN single point, 2 runs (4 atoms): 2 s (75 k-points) and 7 s (338 k-points) on 4 vCPUs.", "Our DFT code, r²SCAN single point with band energies, 3 runs (4 atoms): from 3 s (75 k-points, bands at 3 k-points) to 14 s (196 k-points, bands at 4 k-points) on 4 vCPUs (AMD EPYC), summing to 23 s.", "Our DFT code, HSE06 single point with band energies (4 atoms, 75 k-points, bands at 1 k-point): 25 s on 16 vCPUs (AMD EPYC).", "Our DFT code, r²SCAN DFPT Γ-point phonons, permittivity and Born charges with their ground state (4 atoms, 108 k-points, 432-point k-mesh for the density and further k-points of its own for the field's response): 3.5 min on 4 vCPUs (Intel Xeon).", "pydefect, finite-size charge corrections, 7 runs: 2 s each on 4 vCPUs (Intel Xeon), summing to 14 s.", "Its runs, timed or not, include those on the perfect crystal, and any on an element, but not those behind its hull of competing phases."]}}